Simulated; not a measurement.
{"series": "added N, on bare NiAl(110)", "what_changes": "the coverage", "about": "These values are gathered from the members' own records, and the series may have further members that aren't given here. A pair of members is compared in the methods that have both. The methods disagree on it if two put it in opposite orders, each by more than any stated margin, and it's otherwise too close to tell if one is within that margin. Signs are counted likewise. A percentage is null where the mean size is within the margin. Agreement between methods doesn't show that they're right.", "quantities": [{"quantity": "the mean energy of 1/2 N₂(g) → N(surface), in eV", "methods_and_checks": ["r²SCAN+rVV10, on the lowest structures that a search on learned potentials and DFT's relaxations found. A mean or a change counts from the starting surface. RPBE and rev-vdW-DF2 are single points on the r²SCAN+rVV10 structures and lattice, and of those only rev-vdW-DF2 has dispersion. The cell keeps the untreated lattice, so a modified layer can be strained. Energies have no zero-point, thermal or spin–orbit terms, and none is a barrier. Against measurements, r²SCAN+rVV10 overbound atoms on metals by a mean 12% of their bonds (28% for halogens), where RPBE erred by 5%, and its shifts of levels were off by 38%. Both missed our marks."], "members": [{"member": "1.1 per nm², or 1/8 for each (1×1) cell of the unreconstructed face", "note": "The added atoms lie on the surface, and break none of its back bonds.", "r²SCAN+rVV10": -0.53, "RPBE": 0.2, "rev-vdW-DF2": -0.37}, {"member": "4.3 per nm², or 1/2 for each (1×1) cell of the unreconstructed face", "note": "Back bonds broken in the cell: 28. Added atoms that lie beneath a neighbour: 1. Atoms other than H, N, O, S and halogens that lie over 1.2 Å from the starting places that they best match: 3 Al (up to 5.0 Å; 2 lifted by over 1.5 Å, and at most 3.2) and 2 Ni (up to 4.7 Å). New bonds among the surface's own atoms: 15 Ni–Ni, 1 Al–Ni and 1 Al–Al.", "r²SCAN+rVV10": -0.37, "RPBE": 0.22, "rev-vdW-DF2": -0.33}, {"member": "8.7 per nm², or 1 for each (1×1) cell of the unreconstructed face", "note": "Back bonds broken in the cell: 51. Added atoms that lie beneath a neighbour: 2. Atoms other than H, N, O, S and halogens that lie over 1.2 Å from the starting places that they best match: 8 Al (up to 2.8 Å; 5 lifted by over 1.5 Å, and at most 2.6) and 6 Ni (up to 4.7 Å). With so many moved, another matching of the atoms could give far fewer broken and new bonds. New bonds among the surface's own atoms: 24 Ni–Ni, 1 Al–Al and 5 Al–Ni. Its own record lists a doubt.", "r²SCAN+rVV10": -0.56, "RPBE": 0.05, "rev-vdW-DF2": -0.53}, {"member": "13.0 per nm², or 3/2 for each (1×1) cell of the unreconstructed face", "note": "Back bonds broken in the cell: 61. Added atoms that lie beneath a neighbour: 3. Atoms other than H, N, O, S and halogens that lie over 1.2 Å from the starting places that they best match: 10 Al (up to 4.0 Å; 5 lifted by over 1.5 Å, and at most 3.7) and 7 Ni (up to 2.6 Å). With so many moved, another matching of the atoms could give far fewer broken and new bonds. New bonds among the surface's own atoms: 26 Ni–Ni and 7 Al–Ni. Its own record lists a doubt.", "r²SCAN+rVV10": -0.8, "RPBE": -0.21, "rev-vdW-DF2": -0.73}, {"member": "17.3 per nm², or 2 for each (1×1) cell of the unreconstructed face", "note": "Back bonds broken in the cell: 63. Added atoms that lie beneath a neighbour: 7. Atoms other than H, N, O, S and halogens that lie over 1.2 Å from the starting places that they best match: 10 Al (up to 4.2 Å; 6 lifted by over 1.5 Å, and at most 3.8) and 7 Ni (up to 2.7 Å). With so many moved, another matching of the atoms could give far fewer broken and new bonds. New bonds among the surface's own atoms: 23 Ni–Ni and 5 Al–Ni. Its own record lists a doubt.", "r²SCAN+rVV10": -0.76, "RPBE": -0.09, "rev-vdW-DF2": -0.65}], "agreement": {"margin": 0.03, "all methods": {"on_each_member's_sign": {"agree": 2, "disagree": 3}, "on_each_pair's_order": {"agree": 8, "disagree": 0, "too_close_to_tell": 2}}, "RPBE against r²SCAN+rVV10": {"on_each_member's_sign": {"agree": 2, "disagree": 3}, "on_each_pair's_order": {"agree": 8, "disagree": 0, "too_close_to_tell": 2}, "mean_difference": 0.638, "mean_absolute_difference_as_percent_of_the_mean_size": 105.6, "mean_absolute_difference_in_changes_between_members_as_percent_of_their_mean_size": 33.0}, "rev-vdW-DF2 against r²SCAN+rVV10": {"on_each_member's_sign": {"agree": 5, "disagree": 0}, "on_each_pair's_order": {"agree": 9, "disagree": 0, "too_close_to_tell": 1}, "mean_difference": 0.082, "mean_absolute_difference_as_percent_of_the_mean_size": 13.6, "mean_absolute_difference_in_changes_between_members_as_percent_of_their_mean_size": 30.3}}}, {"quantity": "the change of the work function, in eV", "methods_and_checks": [{"for": ["1.1 per nm², or 1/8 for each (1×1) cell of the unreconstructed face"], "about": "r²SCAN+rVV10, on the lowest structures that a search on learned potentials and DFT's relaxations found. A mean or a change counts from the starting surface. RPBE and rev-vdW-DF2 are single points on the r²SCAN+rVV10 structures and lattice, and of those only rev-vdW-DF2 has dispersion. The cell keeps the untreated lattice, so a modified layer can be strained. Energies have no zero-point, thermal or spin–orbit terms, and none is a barrier. Against measurements, r²SCAN+rVV10 overbound atoms on metals by a mean 12% of their bonds (28% for halogens), where RPBE erred by 5%, and its shifts of levels were off by 38%. Both missed our marks."}, {"for": ["4.3 per nm², or 1/2 for each (1×1) cell of the unreconstructed face", "8.7 per nm², or 1 for each (1×1) cell of the unreconstructed face", "13.0 per nm², or 3/2 for each (1×1) cell of the unreconstructed face", "17.3 per nm², or 2 for each (1×1) cell of the unreconstructed face"], "about": "r²SCAN+rVV10, on the lowest structures that a search on learned potentials and DFT's relaxations found. A mean or a change counts from the starting surface. RPBE and rev-vdW-DF2 are single points on the r²SCAN+rVV10 structures and lattice, and of those only rev-vdW-DF2 has dispersion. The cell keeps the untreated lattice, so a modified layer can be strained. Energies have no zero-point, thermal or spin–orbit terms, and none is a barrier. Against measurements, r²SCAN+rVV10 overbound atoms on metals by a mean 12% of their bonds (28% for halogens), where RPBE erred by 5%, and its shifts of levels were off by 38%. Both missed our marks. A rebuilt layer's shift of levels depends on the structure that its search ended in, which all the methods share. In 76 such layers a second search moved it by a mean 22% (0.24 eV) in r²SCAN+rVV10, and by up to 2 eV, with a change of sign. It moved 78 plain overlayers' shifts by a mean 4%, and seven of those by 0.05 to 0.5 eV."}], "members": [{"member": "1.1 per nm², or 1/8 for each (1×1) cell of the unreconstructed face", "r²SCAN+rVV10": -0.11, "RPBE": -0.1, "rev-vdW-DF2": -0.09}, {"member": "4.3 per nm², or 1/2 for each (1×1) cell of the unreconstructed face", "r²SCAN+rVV10": -0.41, "RPBE": -0.38, "rev-vdW-DF2": -0.33}, {"member": "8.7 per nm², or 1 for each (1×1) cell of the unreconstructed face", "note": "Its own record lists a doubt.", "r²SCAN+rVV10": -0.81, "RPBE": -0.74, "rev-vdW-DF2": -0.67}, {"member": "13.0 per nm², or 3/2 for each (1×1) cell of the unreconstructed face", "note": "Its own record lists a doubt.", "r²SCAN+rVV10": -0.97, "RPBE": -0.93, "rev-vdW-DF2": -0.81}, {"member": "17.3 per nm², or 2 for each (1×1) cell of the unreconstructed face", "note": "Its own record lists a doubt.", "r²SCAN+rVV10": -0.74, "RPBE": -0.7, "rev-vdW-DF2": -0.57}], "agreement": {"margin": 0.03, "all methods": {"on_each_member's_sign": {"agree": 5, "disagree": 0}, "on_each_pair's_order": {"agree": 10, "disagree": 0}}, "RPBE against r²SCAN+rVV10": {"on_each_member's_sign": {"agree": 5, "disagree": 0}, "on_each_pair's_order": {"agree": 10, "disagree": 0}, "mean_difference": 0.038, "mean_absolute_difference_as_percent_of_the_mean_size": 6.2, "mean_absolute_difference_in_changes_between_members_as_percent_of_their_mean_size": 6.1}, "rev-vdW-DF2 against r²SCAN+rVV10": {"on_each_member's_sign": {"agree": 5, "disagree": 0}, "on_each_pair's_order": {"agree": 10, "disagree": 0}, "mean_difference": 0.114, "mean_absolute_difference_as_percent_of_the_mean_size": 18.7, "mean_absolute_difference_in_changes_between_members_as_percent_of_their_mean_size": 17.9}}}, {"quantity": "the energy to take off Ni(g), in eV", "methods_and_checks": ["r²SCAN+rVV10. Each value is one local removal from the lowest structure that a search found, with ligands from within 5 Å. What stays behind was only relaxed, so a value is an upper bound, and can jump by several eV between members with the atom that was within reach and how well its hole heals. All the methods share those structures, so their agreement doesn't make such a jump a trend in etching. None has been checked against a measurement. RPBE and rev-vdW-DF2 are single points on the r²SCAN+rVV10 structures and lattice, and of those only rev-vdW-DF2 has dispersion. The cell keeps the untreated lattice, so a modified layer can be strained. Energies have no zero-point, thermal or spin–orbit terms, and none is a barrier."], "members": [{"member": "1.1 per nm², or 1/8 for each (1×1) cell of the unreconstructed face", "note": "Bonds cut: 6 Al–Ni, 1 Ni–Ni and 1 Ni–N.", "r²SCAN+rVV10": 5.58, "RPBE": 4.8, "rev-vdW-DF2": 5.54}, {"member": "4.3 per nm², or 1/2 for each (1×1) cell of the unreconstructed face", "note": "Bonds cut: 5 Al–Ni, 2 Ni–Ni and 1 Ni–N.", "r²SCAN+rVV10": 5.2, "RPBE": 4.42, "rev-vdW-DF2": 5.16}, {"member": "8.7 per nm², or 1 for each (1×1) cell of the unreconstructed face", "note": "Bonds cut: 6 Ni–Ni, 4 Al–Ni and 1 Ni–N. With the rest in its lowest known form it would be 4.60 eV in r²SCAN+rVV10. Its own record lists a doubt.", "r²SCAN+rVV10": 4.82, "RPBE": 4.12, "rev-vdW-DF2": 4.91}, {"member": "13.0 per nm², or 3/2 for each (1×1) cell of the unreconstructed face", "note": "Bonds cut: 4 Ni–Ni, 2 Al–Ni and 1 Ni–N. Its own record lists a doubt.", "r²SCAN+rVV10": 5.34, "RPBE": 4.51, "rev-vdW-DF2": 5.33}, {"member": "17.3 per nm², or 2 for each (1×1) cell of the unreconstructed face", "note": "Bonds cut: 3 Ni–Ni, 3 Al–Ni and 2 Ni–N. Its own record lists a doubt.", "r²SCAN+rVV10": 5.12, "RPBE": 4.35, "rev-vdW-DF2": 5.2}], "agreement": {"margin": 0.03, "all methods": {"on_each_member's_sign": {"agree": 5, "disagree": 0}, "on_each_pair's_order": {"agree": 9, "disagree": 1}}, "RPBE against r²SCAN+rVV10": {"on_each_member's_sign": {"agree": 5, "disagree": 0}, "on_each_pair's_order": {"agree": 10, "disagree": 0}, "mean_difference": -0.772, "mean_absolute_difference_as_percent_of_the_mean_size": 14.8, "mean_absolute_difference_in_changes_between_members_as_percent_of_their_mean_size": 15.5}, "rev-vdW-DF2 against r²SCAN+rVV10": {"on_each_member's_sign": {"agree": 5, "disagree": 0}, "on_each_pair's_order": {"agree": 9, "disagree": 1}, "mean_difference": 0.016, "mean_absolute_difference_as_percent_of_the_mean_size": 1.0, "mean_absolute_difference_in_changes_between_members_as_percent_of_their_mean_size": 21.8}}}]}